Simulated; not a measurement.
{"formula": "Eu3Mn2AmO8", "space_group": "Amm2", "property": "orbital make-up of the electronic states", "method": {"name": "r²SCAN+U (U = 1.7 eV on Mn), with Löwdin's projections of the states", "program": "our DFT code", "known_error": "In our tests on eleven compounds of Cr to Ni, VASP's U, which acts on other orbitals than our DFT code's, gave the d states 1 to 9 points more of the valence edge, in one made the lowest empty state another band's, and moved the d states' centre up by up to 0.4 eV and the anion's p down by up to 0.6 in the five where those were compared, while another choice of orbitals often changes a share by 10 to 60% of itself."}, "notes": ["Our DFT code projects the states on free atoms' orbitals, made orthogonal by Löwdin's method, and our own script averages over energy, so counts and shares are approximate.", "A shell's centre is the mean energy of the middle 80% of its filled states, over all its element's atoms, and its marks are the means around their 10% and 90% points. Its count includes its share of the bonds, so a formally empty shell has one too.", "What a shell has below the lowest energy that is counted, as in the 2s bands of N, O and F, is left out, so its count can be short.", "Energies are from the Fermi level, and states are counted down to −12 eV. A shell may have gaps between its marks, so its centre is a mean and needn't be a level. Weight in a distant band can pull a mark far out, and the centre too.", "The U lowers the filled states of the shell that it acts on and raises the empty ones, so these figures depend on its size.", "In reality the 5f states of Am are much changed by spin–orbit coupling and by correlation, which are left out, so their figures are only a rough guide.", "Densities of states are of both spins, and are converged to about 5%, except beside narrow peaks and in dips. Those at the Fermi level are averaged over about 0.1 eV, so beside a steep edge they take in its tail.", "The rest of the states lies in shells that aren't named, such as most elements' outer s, or in no orbital, as between the atoms. Most metals' empty p shells aren't projected on, so their neighbours' counts and shares take in part of that weight.", "The d shells of Eu and Am are wide enough to take in part of the neighbours' states, so their weight in the filled states and at the Fermi level can be too high.", "These states are calculated without spin–orbit coupling, which would split Eu 4f.", "The remaining notes are on the crystal's structure and ground state.", "Nearly all the compounds of Am from which the hull is built are copies of like elements' compounds, so a missing competing phase is likelier than usual.", "r²SCAN can make the volume of a compound of divalent Eu 5% too small. It also binds trivalent Eu too weakly, by about 0.6 eV for each Eu atom beyond its usual error, in our test against measurement.", "A partly filled 5f shell has several states in r²SCAN, and a calculation can end in one that is up to 0.1 eV per atom above the lowest, with another gap and another ranking of the magnetic orders. In our tests against measurement, r²SCAN bound trivalent americium too weakly, by about 0.8 eV for each Am atom, and tetravalent by 0.4. So it can make americium divalent where it really isn't.", "The ground state's moments on americium are the spins alone, without the orbital moments that spin–orbit coupling brings. In trivalent americium, the usual kind, the orbital moment cancels the spin, so americium may really have no moment.", "r²SCAN+U can choose the wrong magnetic order, or give one to a crystal that really has none."], "caution": "The crystal's structure or ground state is in some doubt; see the notes after the results.", "values": {"filled_shells": {"Eu 5d": {"electrons_per_atom": 1.0, "centre_eV": -4.16, "lower_mark_eV": -6.2, "upper_mark_eV": -2.4}, "Eu 4f": {"electrons_per_atom": 6.6, "centre_eV": -0.51, "lower_mark_eV": -1.1, "upper_mark_eV": -0.1}, "Mn 3d": {"electrons_per_atom": 5.0, "centre_eV": -4.39, "lower_mark_eV": -6.8, "upper_mark_eV": -1.4}, "Am 6d": {"electrons_per_atom": 1.1, "centre_eV": -4.32, "lower_mark_eV": -6.2, "upper_mark_eV": -2.5}, "Am 5f": {"electrons_per_atom": 6.4, "centre_eV": -0.65, "lower_mark_eV": -2.2, "upper_mark_eV": -0.2}, "O 2p": {"electrons_per_atom": 4.9, "centre_eV": -4.07, "lower_mark_eV": -6.4, "upper_mark_eV": -2.4}}, "states_at_the_fermi_level_per_eV_per_atom": 0.82, "mean_states_per_eV_per_atom_in_ranges_from_the_fermi_level": {"−1.5 to 0 eV": 1.33, "−0.3 to 0 eV": null, "0 to 0.3 eV": 0.46, "0 to 1.5 eV": 0.16}, "shares_at_the_fermi_level_percent": {"Eu 4f": 81, "Am 5f": 9, "O 2p": 5, "Mn 3d": 3, "Eu 5d": 1, "the rest": 1}, "states_at_the_fermi_level_per_eV_per_atom_of_its_element": {"Eu 5d": 0.042, "Eu 4f": 3.08, "Mn 3d": 0.16, "Am 6d": 0.045, "Am 5f": 1.02, "O 2p": 0.076}}, "structure": {"cell": {"a": 5.379, "b": 5.38, "c": 12.541}, "sites": [["Eu", "2a", 0, 0, 0.0006], ["Eu", "2a", 0, 0, 0.2866], ["Eu", "2b", 0.5, 0, 0.5], ["Mn", "2a", 0, 0, 0.6421], ["Mn", "2b", 0.5, 0, 0.1435], ["Am", "2b", 0.5, 0, 0.7855], ["O", "2a", 0, 0, 0.4694], ["O", "2a", 0, 0, 0.8175], ["O", "2b", 0.5, 0, 0.3175], ["O", "2b", 0.5, 0, 0.9656], ["O", "8f", 0.2506, 0.2495, 0.6435]], "relaxed_in": "r²SCAN+U (U = 1.7 eV on Mn)", "starting_structure": "a guess, made by putting other elements into another crystal's structure, with its cell estimated from like compounds, by learned potentials and a fit to DFT's volumes"}, "ground_state": {"method": "r²SCAN+U", "program": "our DFT code", "energy_above_hull_meV_per_atom": 30, "magnetic_order": "antiferromagnetic", "kind_of_order_is_decided_in_this_method": null}, "notes_on_the_results": {"notes": ["No value is given for the mean density of states from −0.3 to 0 eV, since the k-mesh may be too coarse for it.", "Within 1.5 eV of the Fermi level the density of states, per eV and atom and averaged over about 0.1 eV, is highest (3.23) at −0.35 eV. It stays above half of that from −0.53 to −0.18 eV. Unaveraged, it is under 0.002, as in a gap or a very light band, from about −1.92 to −1.47 eV.", "The remaining notes are on the crystal's structure and ground state.", "Its Eu has a moment of about 6 μB, which marks it as trivalent, or nearly so. The real trivalent ion has no moment in its ground state, since its orbital moment, which is left out here, cancels its spin. r²SCAN+U also puts its one empty majority-spin 4f level at or just above the Fermi level, which closes any real gap or makes it far too narrow.", "The electrons with a U may settle in several states, and this is the lowest that a search found in this cell.", "r²SCAN puts europium's filled 4f states too high, which often closes a gap. In that functional the crystal's electrons nearly fill whole bands, so the real one may well be a semiconductor. r²SCAN puts the filled 5f levels of americium too high and the empty ones too low, which can close a gap.", "A further run with spin–orbit coupling ended with markedly other moments than the ground state's, which may or may not be the coupling's doing.", "r²SCAN+U can leave a compound of trivalent Mn without a gap, and in another magnetic order, where the real one is an insulating antiferromagnet."]}, "run_times": {"this_property": ["Our DFT code, r²SCAN+U single point with density of states, with its SCF unconverged (28 atoms, 147 k-points, 864-point k-mesh for the density of states, spin-polarised): 8.6 min on 16 vCPUs (Intel Xeon).", "Our DFT code, r²SCAN+U single point with density of states (28 atoms, 147 k-points, 864-point k-mesh for the density of states, spin-polarised): 24 min on 32 vCPUs (Intel Xeon).", "Together these used 15 vCPU-hours."]}}